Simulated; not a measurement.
{"formula": "Sr2VO4Cl", "space_group": "Pbcm", "property": "electronic permittivity and Born charges", "method": {"name": "HSE06 perturbation theory, with the ions held, on the structure from r²SCAN", "program": "dft", "known_error": "In our tests of HSE06 on 19 crystals without moments, the electronic permittivity was typically 2% from the measured one, and at worst 35% too low."}, "notes": ["The indices and the reflectance, at normal incidence, hold well below the gap and above the vibrations, and the polarisability is by Clausius and Mossotti's relation. A single permittivity is a mean over directions, and the single index and the reflectance follow from the mean electronic permittivity. The principal indices are listed lowest first, and the birefringence is their spread.", "Tensors have x along a and y in the plane of a and b, and a Born tensor is that of the atom at its site's listed position, with a row for each direction of the field. An element's sites are numbered in the structure's order.", "The structure's stability wasn't tested in HSE06.", "The remaining notes are on the crystal's structure and ground state.", "In our tests on thirteen oxides of pentavalent V, the gap in r²SCAN was from 13% narrower than the measured one to 30% wider, and more often wider."], "structure": {"cell": {"a": 6.554, "b": 7.505, "c": 11.493}, "sites": [["Sr", "4c", 0.1242, 0.25, 0], ["Sr", "4d", 0.364, 0.5335, 0.25], ["V", "4c", 0.6272, 0.25, 0], ["O", "8e", 0.2168, 0.5738, 0.0293], ["O", "8e", 0.4716, 0.2259, 0.619], ["Cl", "4d", 0.0121, 0.8118, 0.25]], "relaxed_in": "r²SCAN", "starting_structure": "a calculated one from the Materials Project"}, "values": {"electronic_permittivity": 3.05, "refractive_index": 1.75, "principal_refractive_indices": [1.727, 1.757, 1.757], "birefringence": 0.03, "reflectance_below_the_gap": 0.074, "electronic_polarisability_Å3_per_formula_unit": 13.7, "electronic_permittivity_tensor": [[3.09, 0, 0], [0, 2.98, 0], [0, 0, 3.09]], "born_charges_e": [{"site": "Sr1", "mean": 2.6, "tensor": [[3.12, 0, 0], [0, 2.61, 0.27], [0, 0.11, 2.08]]}, {"site": "Sr2", "mean": 2.56, "tensor": [[2.03, -0.53, 0], [-0.17, 2.58, 0], [0, 0, 3.08]]}, {"site": "V", "mean": 3.41, "tensor": [[3.58, 0, 0], [0, 3.18, -0.23], [0, -0.43, 3.48]]}, {"site": "O1", "mean": -1.84, "tensor": [[-1.89, -0.79, 0.15], [-0.96, -2.48, 0.33], [0.26, 0.4, -1.14]]}, {"site": "O2", "mean": -1.84, "tensor": [[-1.84, -0.29, 0.85], [-0.35, -1.2, 0.21], [0.85, 0.19, -2.49]]}, {"site": "Cl", "mean": -1.22, "tensor": [[-1.27, 0.3, 0], [0.31, -1.01, 0], [0, 0, -1.38]]}]}, "ground_state": {"method": "r²SCAN", "program": "dft", "energy_above_hull_meV_per_atom": 0, "magnetic_order": "none"}, "run_times": {"this_property": ["HSE06 single point (32 atoms, 8 k-points): 74 s on 16 vCPUs (Intel Xeon).", "HSE06 DFPT permittivity and Born charges with their ground state (32 atoms, 8 k-points, further k-points of its own for the field's response): 3.1 min on 32 vCPUs (Intel Xeon).", "Together these used 2.0 vCPU-hours."]}}